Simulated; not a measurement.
{"material": "amorphous Sn₇₅Ga₁₇In₈ oxide", "family": "amorphous oxide semiconductors", "design": {"base": "Sn", "second": "In", "second_percent": 8, "third": "Ga", "third_percent": 17, "fourth": null, "fourth_percent": 0}, "nominal_atomic_percent": {"Ga": 5.91, "In": 2.78, "O": 65.22, "Sn": 26.09}, "method": "One cell of this glass, which learned potentials quenched from the melt and DFT then relaxed. One cell's values scatter about the glass's. Springs kept the hot anions from pairing. So fast a quench leaves more disorder than a real glass has, and the composition may really crystallise or unmix. VASP then calculated the cells in r²SCAN+rVV10 at one k-point, without spin. A cell counts as relaxed if no force is over 0.15 eV/Å. A learned potential proposes how the ions follow a strain or a field, and directions in which it slides are pinned. That can leave one cell's modulus a fifth too high. The moduli are Voigt's averages, an upper bound. Neighbours are counted within 1.32 times the cation's usual distance to its three nearest anions, and their means are over the cations. The mean bond length averages each kind of bond's median. The formation energy is from the elements' crystals and molecules, whose runs had their own cutoff and k-meshes, with no correction. The electrons' responses are plain r²SCAN's. The spectrum is of independent electrons on a finer mesh, with the empty bands raised by HSE06's shift. Tauc's line is fitted where α is 30,000 to 200,000 per cm, and no gap is given where it ends well below the cells' lowest transitions. The index is at 633 nm, from ε∞ in a finite field, with that spectrum's dispersion.", "check_against_measurements": {"summary": "Against measurements on dense films and bulk glasses of oxides and oxynitrides, this method's mean error, and its root-mean-square error in a change, were: density 1% low and 5% (45 cases); Young's modulus 18% low and 21% (29 cases); index 1% high and 3% (34 cases); dielectric constant κ 3% low and 37% (76 cases); Tauc gap 13% low and 23% (31 cases, and 1 with no value). Over amorphous materials of all sorts, they were 1% high and 2% for 50 bond lengths, and 1% high and 13% for 53 coordination numbers. No formation energy or thermal conductivity was compared.", "properties": {"density": {"bar": "met", "least_change_taken_as_resolved": "12%"}, "Young's modulus": {"bar": "missed, with an error in a change of 21% (23% among films), against a bar of 11% and 64% for predicting no change", "least_change_taken_as_resolved": "26%"}, "refractive index": {"bar": "missed, with an error in a change of 4.1% among films, against a bar of 3.5% and 19% for predicting no change", "least_change_taken_as_resolved": "7%"}, "dielectric constant κ": {"bar": "missed, with an error in a change of 37% (45% among films), against a bar of 15% and 90% for predicting no change", "least_change_taken_as_resolved": "57%"}, "mean bond length": {"bar": "missed, with an error in a change of 2.7% among films, against a bar of 2% and 22% for predicting no change", "least_change_taken_as_resolved": "4%"}, "mean coordination number": {"bar": "missed, with an error in a change of 13% (15% among films), against a bar of 10% and 69% for predicting no change", "least_change_taken_as_resolved": "17%"}}}, "atoms_in_the_cell": {"Ga": 5, "In": 3, "O": 64, "Sn": 26}, "density_g_per_cm3": 6.38, "youngs_modulus_gpa": 146.81, "mean_coordination": 5.794, "mean_bond_length_angstrom": 2.067, "formation_energy_ev_per_atom": -1.786, "bulk_modulus_gpa": 123.183, "shear_modulus_gpa": 56.406, "failures": [], "structure_from_the_learned_potential": {"cubic_cell_side_angstrom": 10.794, "positions_angstrom": {"Ga": [[10.571, 9.053, 7.718], [5.052, 8.214, 6.773], [2.747, 2.893, 8.246], [3.251, 2.256, 2.114], [5.898, 0.252, 1.389]], "In": [[10.745, 1.288, 7.701], [2.712, 3.146, 5.154], [8.52, 1.011, 10.767]], "O": [[10.276, 4.196, 7.129], [3.865, 6.522, 1.434], [6.996, 0.968, 5.343], [9.923, 7.949, 3.081], [6.8, 9.97, 2.795], [2.75, 9.488, 5.58], [3.404, 3.741, 3.309], [1.659, 2.825, 1.299], [0.354, 5.084, 9.76], [9.709, 6.993, 0.631], [7.212, 7.368, 9.988], [7.439, 1.405, 1.955], [0.664, 3.284, 4.329], [2.106, 6.611, 4.121], [6.486, 0.527, 7.807], [7.478, 6.991, 4.417], [10.127, 0.323, 3.241], [7.866, 4.227, 5.914], [4.787, 9.063, 10.724], [8.56, 9.612, 4.952], [6.574, 7.66, 1.627], [8.176, 5.438, 2.4], [1.423, 8.611, 0.923], [1.742, 1.743, 6.572], [5.022, 3.611, 5.688], [2.658, 4.251, 6.996], [4.345, 0.674, 2.34], [5.374, 1.115, 10.478], [2.082, 1.289, 3.36], [6.63, 8.706, 7.839], [1.299, 6.475, 7.296], [4.15, 8.767, 3.11], [5.806, 5.159, 0.437], [4.021, 1.555, 7.969], [6.048, 6.37, 6.526], [4.509, 3.145, 1.107], [8.412, 5.204, 8.724], [9.474, 9.805, 0.794], [10.06, 5.707, 4.479], [0.089, 8.483, 5.924], [9.441, 2.257, 9.217], [5.121, 6.534, 8.85], [5.115, 6.212, 3.78], [9.208, 10.283, 7.734], [10.081, 3.912, 1.544], [7.48, 3.036, 0.057], [5.805, 9.138, 5.367], [10.516, 7.758, 9.046], [9.252, 2.064, 6.441], [1.175, 6.108, 1.678], [8.979, 2.619, 3.596], [3.614, 7.111, 6.65], [6.414, 3.134, 8.208], [7.196, 10.171, 10.647], [10.356, 1.509, 0.8], [6.293, 3.862, 3.242], [1.137, 10.302, 7.971], [2.655, 6.826, 9.777], [8.91, 7.132, 6.995], [1.296, 2.284, 9.161], [1.673, 9.336, 3.308], [4.192, 9.604, 7.888], [3.832, 4.035, 9.291], [4.031, 0.966, 5.399]], "Sn": [[7.503, 10.106, 6.57], [2.874, 0.087, 7.027], [8.107, 0.525, 3.704], [5.24, 7.105, 0.009], [7.878, 3.55, 1.989], [0.864, 6.979, 10.608], [0.284, 3.194, 10.612], [10.308, 5.942, 8.046], [0.05, 9.519, 2.192], [8.381, 3.368, 7.844], [3.267, 5.811, 8.191], [5.564, 1.935, 6.576], [3.333, 10.506, 3.847], [0.242, 2.16, 2.684], [5.536, 3.287, 10.176], [9.73, 3.768, 5.2], [10.079, 5.911, 2.367], [9.263, 7.612, 4.99], [8.169, 8.326, 0.595], [6.32, 5.104, 4.974], [5.539, 10.233, 9.293], [2.528, 7.593, 2.463], [7.151, 6.676, 8.128], [6.053, 8.147, 3.552], [4.756, 4.838, 2.25], [1.906, 7.619, 5.741]]}}, "structure_relaxed_by_dft": {"cubic_cell_side_angstrom": 10.773, "positions_angstrom": {"Ga": [[10.552, 9.034, 7.71], [5.04, 8.202, 6.756], [2.737, 2.886, 8.236], [3.243, 2.235, 2.098], [5.891, 0.236, 1.374]], "In": [[10.72, 1.283, 7.681], [2.696, 3.17, 5.148], [8.514, 1.003, 10.743]], "O": [[10.263, 4.176, 7.115], [3.85, 6.491, 1.419], [6.98, 0.987, 5.322], [9.892, 7.946, 3.065], [6.808, 9.941, 2.783], [2.752, 9.462, 5.573], [3.384, 3.729, 3.299], [1.656, 2.844, 1.291], [0.365, 5.066, 9.737], [9.686, 6.957, 0.628], [7.214, 7.366, 9.966], [7.424, 1.404, 1.944], [0.667, 3.294, 4.308], [2.093, 6.584, 4.113], [6.473, 0.539, 7.791], [7.458, 6.986, 4.421], [10.107, 0.324, 3.246], [7.853, 4.228, 5.903], [4.787, 9.046, 10.715], [8.553, 9.604, 4.946], [6.564, 7.633, 1.634], [8.151, 5.427, 2.431], [1.425, 8.597, 0.917], [1.73, 1.741, 6.542], [5.001, 3.623, 5.681], [2.648, 4.253, 6.986], [4.343, 0.659, 2.339], [5.344, 1.111, 10.445], [2.059, 1.26, 3.329], [6.624, 8.703, 7.826], [1.284, 6.462, 7.278], [4.139, 8.742, 3.105], [5.822, 5.139, 0.446], [4.014, 1.552, 7.949], [6.033, 6.357, 6.518], [4.512, 3.128, 1.105], [8.39, 5.189, 8.711], [9.458, 9.783, 0.791], [10.041, 5.703, 4.48], [0.089, 8.477, 5.91], [9.424, 2.26, 9.2], [5.119, 6.512, 8.841], [5.096, 6.203, 3.769], [9.189, 10.276, 7.728], [10.038, 3.903, 1.522], [7.467, 3.028, 0.04], [5.793, 9.139, 5.353], [10.485, 7.742, 9.042], [9.228, 2.05, 6.416], [1.175, 6.086, 1.677], [8.962, 2.618, 3.583], [3.603, 7.09, 6.632], [6.391, 3.136, 8.185], [7.183, 10.152, 10.623], [10.354, 1.484, 0.8], [6.277, 3.84, 3.242], [1.145, 10.282, 7.967], [2.649, 6.833, 9.747], [8.891, 7.125, 6.983], [1.292, 2.26, 9.15], [1.667, 9.306, 3.313], [4.177, 9.585, 7.88], [3.82, 4.033, 9.284], [4.03, 0.955, 5.381]], "Sn": [[7.493, 10.103, 6.557], [2.865, 0.09, 7.011], [8.092, 0.532, 3.692], [5.24, 7.084, 0.019], [7.852, 3.55, 1.971], [0.863, 6.963, 10.588], [0.281, 3.184, 10.589], [10.282, 5.925, 8.035], [0.059, 9.513, 2.185], [8.358, 3.358, 7.824], [3.267, 5.803, 8.18], [5.544, 1.937, 6.547], [3.324, 10.479, 3.837], [0.241, 2.155, 2.678], [5.526, 3.274, 10.151], [9.712, 3.76, 5.187], [10.057, 5.893, 2.368], [9.246, 7.603, 4.979], [8.159, 8.299, 0.613], [6.305, 5.1, 4.961], [5.529, 10.21, 9.273], [2.524, 7.566, 2.456], [7.141, 6.673, 8.112], [6.04, 8.136, 3.548], [4.743, 4.819, 2.247], [1.897, 7.601, 5.728]]}}, "run_times": ["melt and quench on the learned potential PET-MAD-S 1.6 (with VASP's single points, to correct its pressure), 6 runs (98 to 103 atoms): 3,240 to 4,739 s each on 16 vCPUs (AMD EPYC).", "r²SCAN+rVV10 relaxation in VASP, 6 runs (98 to 103 atoms): 817 to 4,015 s each on 16 vCPUs (AMD EPYC, Intel Xeon).", "r²SCAN response to a field in VASP, 4 runs (98 to 103 atoms): 2,424 to 3,093 s each on 16 vCPUs (AMD EPYC, Intel Xeon).", "r²SCAN+rVV10 force constants in VASP, 4 runs (98 to 103 atoms): 1,497 to 1,864 s each on 16 vCPUs (AMD EPYC, Intel Xeon).", "r²SCAN+rVV10 elastic constants in VASP, 6 runs (98 to 103 atoms): 2,388 to 3,874 s each on 16 vCPUs (AMD EPYC, Intel Xeon).", "HSE06 levels in VASP, 4 runs (98 to 103 atoms): 281 to 424 s each on 16 vCPUs (AMD EPYC).", "r²SCAN optical spectrum in VASP, 4 runs (98 to 103 atoms): 1,111 to 2,348 s each on 16 vCPUs (AMD EPYC, Intel Xeon).", "r²SCAN response to a field in VASP (again, by damped steps, as the Born charges had missed their sum rule) (103 atoms): 4,614 s on 16 vCPUs (Intel Xeon)."]}